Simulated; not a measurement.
{"material": "amorphous SiO₂/largely crystalline HfO₂ with an oxide layer of 50% Be and 50% La, at 3.6×10¹⁴ cations/cm²", "family": "thinner and thicker dipole layers between amorphous silica and largely crystalline hafnia", "design": {"dopant": "La", "codopant": "Be", "share": 50, "cations": 4}, "added_cations_1e14_per_cm2": {"Be": 1.81, "La": 1.81}, "method": "Learned potentials made this structure. NEP89 quenched the two films, and PET-MAD relaxed them, and then, with every mass set to 25 u, melted the middle of the stack at 5000 K, held it at 3200 K for 4.5 ps, cooled it to 1400 K in 9 ps and then to 100 K, and relaxed it. r²SCAN at 500 eV (PAW, Γ point, dipole correction) then relaxed it for up to 12 steps, towards 0.12 eV/Å. Atoms tagged 0 stayed where the potentials put them, and those tagged 2 moved as one body. The undoped stacks' and crystalline oxides' values were calculated beforehand in the DFT code, with the same PAW files. A threshold shift is the vacuum step of a blank, which is the same stack with a layer of HfO₂, less this stack's. The blank's layer has as many cations as this one. What HSE06 adds to the blank is taken from a blank with eight. No cell was tested for whether bonds still join the silica to the hafnia.", "check_against_measurements": "At this dose the method failed its check. With La, Al and Y, mean shifts from the blank were 0.165 V off, where predicting no shift gives 0.166, though the three came out in the measured order. From the stack with no layer, which wasn't the check's zero, they were 0.05 V off. The measured values were interpolated or scaled from other doses, and the other elements and quantities are unchecked at this one. No measured shift was compared for Be. Measured with La alone, in other stacks: −55 mV for each 10¹⁴/cm² (Suarez-Segovia et al., IEEE Electron Device Letters), and −0.35 V from a cap of unknown dose (Sato et al., VLSI Symposium 2008).", "limits": "There is no silicon channel, gate metal or fixed charge, and the layer was put at the interface by hand. The potentials have no explicit long-range electrostatics. PET-MAD's energies favour large dipoles more than r²SCAN's do, so it probably exaggerates differences between layers. The slab's free faces can set its gap. The melt's height is fixed by an assumed volume for each oxide, which the added thickness mostly repeats.", "note": "This is one small glass. Its step scatters from glass to glass by 0.6 to 1.2 V, depending on the layer, so only the mean of many is a prediction. A state's shares are as the DFT code divides it among the atoms, and another division would give other shares.", "zero_of_the_shifts": "The blank only adds HfO₂ to HfO₂, which should shift nothing, yet its vacuum step lies 0.21 ± 0.05 V from that of the stack with no layer, for an unknown cause. So the zero of these shifts is unsure by about that much, and those from the blank were mostly more negative than the measured ones.", "threshold_shift_of_all_cells_V": {"mean": -0.301, "standard_error": 0.077, "cells": 127, "mean_from_the_stack_with_no_layer": -0.089}, "r2SCAN": {"vacuum_step_hafnia_less_silica_eV": -1.647, "slab_gap_eV": 3.482, "highest_filled_state_shares": {"O": 0.94, "Si": 0.0, "Hf": 0.05, "Be": 0.0, "La": 0.0}, "lowest_empty_state_shares": {"O": 0.46, "Si": 0.0, "Hf": 0.53, "Be": 0.0, "La": 0.0}, "threshold_shift_V": 0.66, "largest_force_left_eV_per_angstrom": 0.107, "dopants": {"Be": {"effective_coordination_number": 2.95, "oxygen_bond_angstrom": 1.536, "share_of_its_oxygens_on_Si": 0.83, "share_of_its_oxygens_on_Hf": 0.17}, "La": {"effective_coordination_number": 5.33, "oxygen_bond_angstrom": 2.444, "share_of_its_oxygens_on_Si": 0.46, "share_of_its_oxygens_on_Hf": 0.69}}, "Si_O_Si_bridges": 41, "oxygens_on_one_Si": 14, "O_O_bonds": 0}, "structure_from_the_learned_potentials": {"cell_angstrom": [10.5, 10.5, 28.0], "elements": "O O O O O O Si O O O O Si O Si O O O O O O Si Si O O O Si O O Si Si O O Si O O O Si Si O O O Si O Si O Si O O O O O Si Si Si O O Si Si O Si O Si O Si O O O Si O O O Si O O O Hf O O O Hf Hf Hf O O O Hf Hf O O O O O O O O O O O Hf O O Hf O Hf O Hf O O Hf Hf O O Hf O O Hf Hf Hf O O O O O Hf Hf Hf O O O O O O Hf O O O Hf Hf O O Hf Hf O O O Be O La O Be O La O", "tags": "100011010110110101000100011010111101001101001011100110001101101100100010121122221211212212122221111112212112212121122112222121111212211211122212111111111", "positions_angstrom": [[3.759, 1.544, 16.322], [0.661, 9.747, 8.255], [6.392, 0.08, 5.99], [7.056, 6.276, 7.88], [9.552, 1.205, 12.012], [6.662, 4.427, 9.845], [3.548, 4.322, 8.502], [1.387, 2.424, 12.11], [1.014, 5.761, 5.632], [2.082, 8.68, 10.202], [5.974, 7.82, 13.368], [2.032, 4.522, 5.931], [4.382, 6.71, 11.7], [7.359, 9.127, 9.84], [0.21, 8.219, 6.137], [8.758, 2.097, 9.548], [8.786, 9.761, 6.98], [3.738, 5.366, 9.683], [6.623, 9.384, 8.404], [3.448, 2.837, 9.149], [7.683, 5.137, 8.811], [5.178, 8.093, 11.962], [4.848, 4.446, 7.532], [6.923, 8.059, 6.055], [3.56, 4.6, 5.279], [9.749, 6.968, 9.394], [5.041, 4.128, 11.803], [0.083, 6.417, 8.043], [1.676, 10.002, 9.47], [8.781, 2.547, 8.004], [7.298, 5.331, 12.387], [2.481, 4.78, 11.812], [3.045, 9.987, 13.071], [4.102, 9.298, 12.026], [0.452, 0.403, 5.877], [10.121, 3.716, 18.271], [10.4, 6.648, 6.433], [6.131, 1.59, 6.557], [0.204, 6.963, 10.662], [1.059, 3.752, 16.129], [1.228, 3.154, 5.482], [1.752, 3.788, 12.869], [7.602, 1.926, 7.117], [0.953, 1.858, 6.443], [8.766, 8.31, 9.492], [5.069, 4.354, 5.926], [8.741, 5.78, 9.841], [6.32, 8.307, 10.796], [7.352, 2.655, 11.641], [2.431, 1.623, 7.052], [10.278, 2.245, 7.497], [0.677, 1.026, 11.815], [8.307, 1.486, 10.973], [3.51, 1.493, 8.245], [5.62, 2.829, 5.606], [5.017, 1.381, 7.711], [10.053, 3.923, 16.606], [6.653, 4.136, 11.463], [8.871, 6.285, 5.947], [3.927, 5.231, 11.284], [0.841, 0.628, 10.281], [7.275, 6.494, 6.288], [9.545, 5.47, 16.562], [2.054, 7.571, 14.09], [2.263, 4.556, 7.543], [8.531, 4.134, 7.872], [7.635, 0.038, 10.63], [10.399, 9.663, 6.809], [6.222, 5.468, 5.533], [3.064, 0.186, 9.054], [3.749, 0.845, 13.486], [7.186, 9.444, 6.869], [2.918, 8.93, 14.312], [4.197, 10.059, 22.709], [7.64, 0.918, 19.09], [9.586, 6.758, 18.088], [9.433, 2.412, 20.707], [7.693, 7.619, 22.663], [7.699, 10.062, 22.711], [5.944, 3.66, 22.291], [4.764, 3.06, 17.664], [7.696, 1.001, 21.186], [1.21, 1.554, 18.809], [0.422, 4.471, 13.437], [4.195, 2.366, 22.658], [4.423, 2.276, 14.571], [4.199, 6.246, 21.185], [9.446, 10.382, 20.897], [2.817, 6.205, 14.377], [4.194, 4.809, 22.717], [8.144, 7.127, 14.156], [2.439, 2.406, 20.706], [0.7, 4.806, 22.721], [9.441, 7.66, 20.706], [5.948, 10.383, 20.894], [5.943, 4.499, 18.244], [0.588, 7.739, 14.837], [8.917, 2.834, 16.184], [2.451, 0.554, 17.537], [7.849, 6.196, 19.008], [0.798, 6.009, 19.088], [5.949, 8.911, 22.283], [5.942, 2.409, 20.703], [2.724, 4.856, 15.813], [7.694, 4.811, 22.721], [1.446, 3.537, 19.105], [1.059, 0.12, 16.25], [0.69, 2.364, 22.662], [9.443, 3.661, 22.296], [5.947, 6.734, 18.325], [5.948, 5.13, 20.901], [3.098, 9.296, 18.016], [7.696, 6.249, 21.191], [2.944, 3.885, 18.008], [2.523, 6.448, 16.91], [2.45, 8.908, 22.284], [0.7, 6.243, 21.188], [6.06, 0.088, 18.228], [4.369, 1.198, 18.856], [2.455, 7.655, 20.699], [7.689, 2.368, 22.664], [4.203, 7.617, 22.657], [9.448, 5.134, 20.909], [10.316, 9.151, 16.002], [4.196, 0.997, 21.184], [2.352, 7.52, 18.483], [0.449, 8.278, 17.811], [6.042, 6.938, 16.356], [8.789, 10.174, 15.119], [0.705, 7.614, 22.655], [6.472, 2.033, 17.155], [2.448, 5.128, 20.898], [9.447, 8.912, 22.289], [1.489, 10.366, 12.649], [6.378, 2.014, 14.287], [0.698, 10.055, 22.714], [7.627, 1.309, 15.56], [7.112, 8.297, 15.499], [4.109, 6.526, 19.086], [2.444, 10.38, 20.895], [0.695, 0.996, 21.188], [2.446, 3.66, 22.291], [4.558, 3.98, 15.869], [5.949, 7.658, 20.699], [6.441, 10.186, 16.189], [6.982, 6.604, 13.273], [8.644, 8.092, 16.801], [7.862, 3.288, 18.757], [2.853, 3.49, 14.034], [1.449, 7.719, 11.096], [6.216, 8.693, 18.383], [9.873, 6.285, 12.87], [1.542, 7.474, 12.575]]}, "structure_after_r2SCAN": {"cell_angstrom": [10.5, 10.5, 28.0], "elements": "O O O O O O Si O O O O Si O Si O O O O O O Si Si O O O Si O O Si Si O O Si O O O Si Si O O O Si O Si O Si O O O O O Si Si Si O O Si Si O Si O Si O Si O O O Si O O O Si O O O Hf O O O Hf Hf Hf O O O Hf Hf O O O O O O O O O O O Hf O O Hf O Hf O Hf O O Hf Hf O O Hf O O Hf Hf Hf O O O O O Hf Hf Hf O O O O O O Hf O O O Hf Hf O O Hf Hf O O O Be O La O Be O La O", "tags": "100011010110110101000100011010111101001101001011100110001101101100100010121122221211212212122221111112212112212121122112222121111212211211122212111111111", "positions_angstrom": [[3.988, 1.165, 16.603], [0.661, 9.747, 8.255], [6.392, 0.08, 5.99], [7.056, 6.276, 7.88], [9.597, 1.172, 12.014], [6.696, 4.408, 9.86], [3.548, 4.322, 8.502], [1.47, 2.332, 12.23], [1.014, 5.761, 5.632], [2.03, 8.687, 10.282], [6.043, 7.699, 13.32], [2.032, 4.522, 5.931], [4.359, 6.685, 11.689], [7.369, 9.11, 9.832], [0.21, 8.219, 6.137], [8.763, 2.088, 9.55], [8.786, 9.761, 6.98], [3.72, 5.34, 9.706], [6.623, 9.384, 8.404], [3.448, 2.837, 9.149], [7.683, 5.137, 8.811], [5.229, 8.022, 11.964], [4.848, 4.446, 7.532], [6.923, 8.059, 6.055], [3.56, 4.6, 5.279], [9.762, 6.958, 9.412], [5.112, 4.118, 11.804], [0.083, 6.417, 8.043], [1.678, 9.992, 9.481], [8.781, 2.547, 8.004], [7.386, 5.275, 12.434], [2.583, 4.672, 11.907], [3.071, 9.882, 13.097], [4.153, 9.24, 12.058], [0.452, 0.403, 5.877], [10.455, 3.123, 18.526], [10.4, 6.648, 6.433], [6.131, 1.59, 6.557], [0.191, 6.945, 10.71], [1.129, 3.698, 16.216], [1.228, 3.154, 5.482], [1.897, 3.68, 12.986], [7.602, 1.926, 7.117], [0.953, 1.858, 6.443], [8.778, 8.298, 9.48], [5.069, 4.354, 5.926], [8.752, 5.77, 9.838], [6.336, 8.275, 10.77], [7.393, 2.62, 11.673], [2.431, 1.623, 7.052], [10.278, 2.245, 7.497], [0.728, 0.972, 11.848], [8.345, 1.457, 10.978], [3.51, 1.493, 8.245], [5.62, 2.829, 5.606], [5.017, 1.381, 7.711], [10.226, 3.612, 16.95], [6.714, 4.111, 11.476], [8.871, 6.285, 5.947], [3.971, 5.186, 11.298], [0.88, 0.643, 10.297], [7.275, 6.494, 6.288], [9.617, 5.095, 17.238], [2.09, 7.448, 14.177], [2.263, 4.556, 7.543], [8.531, 4.134, 7.872], [7.671, 0.007, 10.641], [10.399, 9.663, 6.809], [6.222, 5.468, 5.533], [3.064, 0.186, 9.054], [3.761, 0.717, 13.617], [7.186, 9.444, 6.869], [2.938, 8.816, 14.326], [4.488, 9.646, 23.126], [7.916, 0.564, 19.489], [9.826, 6.493, 18.629], [9.725, 1.999, 21.124], [7.985, 7.206, 23.08], [7.99, 9.648, 23.128], [6.236, 3.247, 22.708], [4.938, 2.739, 17.903], [7.987, 0.588, 21.603], [1.446, 1.02, 19.354], [0.581, 4.415, 13.546], [4.486, 1.953, 23.075], [4.486, 1.986, 14.839], [4.491, 5.833, 21.602], [9.738, 9.969, 21.314], [2.904, 6.131, 14.568], [4.485, 4.396, 23.134], [8.159, 6.931, 14.392], [2.731, 1.993, 21.123], [0.991, 4.393, 23.138], [9.733, 7.247, 21.122], [6.24, 9.97, 21.311], [6.126, 4.13, 18.587], [0.706, 7.58, 15.067], [9.063, 2.558, 16.48], [2.756, 0.195, 17.994], [8.066, 5.823, 19.469], [1.04, 5.638, 19.501], [6.24, 8.498, 22.7], [6.234, 1.996, 21.12], [2.838, 4.696, 15.903], [7.986, 4.398, 23.138], [1.641, 3.031, 19.567], [1.347, -0.195, 16.705], [0.981, 1.951, 23.078], [9.735, 3.248, 22.712], [6.204, 6.375, 18.731], [6.239, 4.717, 21.318], [3.364, 8.907, 18.41], [7.988, 5.836, 21.608], [3.023, 3.226, 18.347], [2.837, 6.039, 17.294], [2.741, 8.495, 22.701], [0.992, 5.83, 21.606], [6.326, -0.26, 18.633], [4.617, 0.828, 19.208], [2.747, 7.242, 21.116], [7.98, 1.954, 23.081], [4.495, 7.204, 23.074], [9.739, 4.72, 21.326], [10.578, 8.878, 16.423], [4.487, 0.584, 21.6], [2.624, 7.118, 18.866], [0.749, 7.913, 18.198], [6.306, 6.608, 16.77], [9.028, 9.907, 15.593], [0.996, 7.201, 23.072], [6.689, 1.693, 17.555], [2.739, 4.715, 21.316], [9.738, 8.499, 22.706], [1.522, 10.275, 12.654], [6.445, 1.655, 14.672], [0.989, 9.642, 23.131], [7.77, 1.008, 15.916], [7.418, 7.974, 15.978], [4.38, 6.144, 19.502], [2.736, 9.967, 21.312], [0.987, 0.583, 21.605], [2.737, 3.246, 22.708], [4.608, 3.682, 16.155], [6.24, 7.245, 21.116], [6.674, 9.846, 16.604], [7.025, 6.532, 13.385], [8.932, 7.766, 17.235], [8.087, 2.938, 19.104], [3.005, 3.341, 14.154], [1.432, 7.691, 11.185], [6.508, 8.342, 18.803], [9.876, 6.112, 12.906], [1.518, 7.336, 12.677]]}, "run_times": ["melt and quench of 2 cells with the learned potential PET-MAD, 64 runs (153 atoms): 1,815 to 4,744 s each on 4 vCPUs (AMD EPYC, Intel Xeon).", "r²SCAN relaxation, 127 runs (153 atoms): 96 to 649 s each on 16 vCPUs (AMD EPYC, Intel Xeon).", "HSE06 single point, 4 runs (153 atoms): 370 to 755 s each on 16 vCPUs (AMD EPYC, Intel Xeon)."]}